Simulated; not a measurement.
{"formula": "TiSnAs", "space_group": "P4/nmm", "property": "Mössbauer parameters", "of": {"nucleus": "119Sn"}, "method": {"name": "r²SCAN", "program": "dft", "known_error": "In our tests its isomer shifts missed 27 measured ones by 0.12 mm/s on average, and its splittings were typically a quarter off, and too large for tin(II)."}, "notes": ["The parameters are for atoms at rest. Velocities are for the γ ray of 23.87 keV. The splitting has the sign of eQVzz, for the excited level's tabulated quadrupole moment Q of −132 mb (Stone, IAEA, INDC(NDS)-0833, 2021).", "The isomer shift is against CaSnO₃ or SnO₂, from the density at the nucleus by a straight line that is fitted to the measured shifts of 27 sites. How well it ranks similar crystals hasn't been tested.", "Spin–orbit coupling is left out, which can move the gradients at and beside Sn. In our tests it moved some heavy elements' by next to nothing, and Bi's in Bi₂Se₃ by over half.", "The remaining notes are on the crystal's structure and ground state.", "r²SCAN puts grey tin, the reference for Sn, about 0.1 eV per atom too far below white tin, the metal (against the real difference in Mehl et al., arXiv:2010.07168). So a metal's formation energy can be about 0.1 eV too high for each Sn atom, as our fit to measured intermetallics also finds, with a wide scatter. That changes its energy above the hull only where elemental Sn is a competing phase."], "structure": {"origin_choice": 2, "cell": {"a": 3.591, "c": 9.751}, "sites": [["Ti", "2c", 0.25, 0.25, 0.1141], ["Sn", "2c", 0.25, 0.25, 0.4112], ["As", "2c", 0.25, 0.25, 0.8471]], "relaxed_in": "r²SCAN", "starting_structure": "a calculated one from the Alexandria database"}, "values": {"sites": {"Sn": {"isomer_shift_mm_per_s": 2.66, "quadrupole_splitting_mm_per_s": 1.72, "Vzz_1e21_V_per_m2": -20.7, "asymmetry": 0, "Vzz_axis": "along c (towards a neighbouring Ti)"}}}, "ground_state": {"method": "r²SCAN", "program": "dft", "energy_above_hull_meV_per_atom": 142, "magnetic_order": "none"}, "notes_on_the_results": {"notes": ["By Löwdin's projections, Sn's valence shell holds 1.62 s and 2.37 p electrons, of which the p orbital along the axis of Vzz holds 0.96 electrons, and the two across it 0.71 each on average. These counts move charge from anions to cations, so they compare only between sites with like neighbours, and to about 0.03 electron. In our tests such counts followed large changes of a gradient, but not always those of about 10%. In a few test crystals an s electron was worth about +3.6 mm/s of shift, and a p electron −0.4."]}, "run_times": {"this_property": ["r²SCAN single point with electric field gradients (6 atoms, 3,072 k-points): 10 s on 16 vCPUs (AMD EPYC).", "r²SCAN single point with electric field gradients (6 atoms, 1,568 k-points): 14 s on 4 vCPUs (AMD EPYC).", "r²SCAN single point (6 atoms, 726 k-points): 30 s on 4 vCPUs (Intel Xeon).", "Together these used 5.6 vCPU-minutes."]}}